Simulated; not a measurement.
{"formula": "Hf4GaC3", "space_group": "P6_3/mmc", "property": "plasma frequency and Fermi velocity", "method": {"name": "r²SCAN", "program": "The DFT code and BoltzTraP2 26.3.1", "known_error": "In our tests on 28 metals, its plasma frequencies missed the measured ones by 13% in the median and were mostly too high, most of all in the magnets Fe and FeSn, at 1.7 and 2.6 times the measured."}, "notes": ["BoltzTraP2 interpolated the bands from 1400 irreducible k-points. The sums over the Fermi surface are at 300 K, without spin–orbit coupling. The plasma frequency is Drude's, unscreened. All electrons are taken to have one mean free path λ, which isn't calculated. Correlations that make electrons heavier are left out."], "values": {"plasma_frequency_eV": 3.43, "rms_fermi_velocity_1e5_m_per_s": 6.54, "resistivity_times_mean_free_path_1e-16_ohm_m2": 27.6, "lowest_plasma_frequency_eV": 1.65, "highest_plasma_frequency_eV": 4.04, "resistivity_times_mean_free_path_along_best_axis_1e-16_ohm_m2": 20.1, "resistivity_times_mean_free_path_along_worst_axis_1e-16_ohm_m2": 106}, "structure": {"cell": {"a": 3.295, "c": 24.458}, "sites": [["Hf", "4e", 0, 0, 0.1591], ["Hf", "4f", "1/3", "2/3", 0.0529], ["Ga", "2c", "1/3", "2/3", 0.25], ["C", "2a", 0, 0, 0], ["C", "4f", "1/3", "2/3", 0.6117]], "relaxed_in": "r²SCAN", "starting_structure": "a calculated one from the Open Quantum Materials Database"}, "ground_state": {"method": "r²SCAN", "program": "dft", "energy_above_hull_meV_per_atom": 0, "magnetic_order": "none"}, "notes_on_the_results": {"notes": ["The plasma frequency is 4.04 eV in the ab plane and 1.65 along c, with a root mean square of 3.43. On their own k-mesh, these sums have 0.15 states per eV and atom at the Fermi level.", "The resistivity times λ is 20.1 × 10⁻¹⁶ Ω m² in the ab plane and 106 along c, with a harmonic mean of 27.6."]}, "run_times": {"this_property": ["r²SCAN single point with band energies, 9 runs (16 atoms, 288 k-points): from 10 s (bands at 48 k-points) to 70 s (bands at 1,400 k-points) on 16 vCPUs (AMD EPYC), summing to 4.6 min.", "BoltzTraP2, band interpolation and Boltzmann transport, 5 runs (16 atoms, 5 bands): from 5 s (48 irreducible k-points) to 22 s (1,400 irreducible k-points) on 4 vCPUs (AMD EPYC), summing to 48 s.", "Together these used 76 vCPU-minutes."]}}